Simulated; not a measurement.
{"formula": "NiTi6N4", "space_group": "Cmcm", "property": "optical response and colour of a metal", "method": {"name": "r²SCAN", "program": "dft", "known_error": "In our tests on 21 metals, its reflectance near 633 nm missed the measured one by 4 percentage points in the median, but by 19 to 28 in copper, TiN and AuAl₂, and in an earlier test by 38 in VN."}, "notes": ["The spectrum is that of independent particles, without local fields or spin–orbit coupling. The free electrons' damping isn't calculated, but taken as 0.1 eV. The transitions between bands are smeared by 0.1 eV, and their lifetimes, which would smooth peaks and dips, are left out.", "A reflectance is a flat surface's at normal incidence, and the colour is that of its mirror reflection in daylight. They and ε are means over polarisations. The film is free-standing and has that mean ε, and the sunlight is AM1.5G. The sphere is far smaller than the wavelength, and a value for a range is a mean over photon energy.", "The lowest plasmon is taken as the first energy at which ε₁ rises through zero with an ε₂ under 2, or under 5 if that zero is sharp. The strongest peak of energy loss can lie far higher. Over 8 eV ε₁ often grazes zero, so the plasmon can be many eV wide, and another zero could have counted. Its energy hasn't been tested against measurement."], "structure": {"cell": {"a": 3.015, "b": 10.124, "c": 15.743}, "sites": [["Ni", "4c", 0, 0.1607, 0.25], ["Ti", "4a", 0, 0, 0], ["Ti", "4c", 0, 0.8472, 0.25], ["Ti", "8f", 0, 0.2766, 0.0795], ["Ti", "8f", 0, 0.4611, 0.6526], ["N", "8f", 0, 0.0926, 0.6216], ["N", "8f", 0, 0.363, 0.5401]], "relaxed_in": "r²SCAN", "starting_structure": "a calculated one from the Alexandria database"}, "values": {"unscreened_plasma_energy_of_free_electrons_eV": 3.0, "least_unscreened_plasma_energy_over_polarisations_eV": 2.33, "polarisation_of_plasmon_and_onset": "along a", "lowest_plasmon_eV": 13.46, "interband_onset_eV": null, "reflectance_percent": {"450 nm": 47, "550 nm": 48, "633 nm": 55, "650 nm": 56}, "permittivity_at_633_nm": {"ε1": -3.6, "ε2": 16}, "interband_ε2": {"0.5 eV": 93, "0.75 eV": 47, "1 eV": 35, "1.25 eV": 30, "1.5 eV": 26, "2 eV": 15, "3 eV": 11, "5 eV": 8.3}, "plasmonic_quality_−ε1/ε2_at_633_nm": 0.23, "colour_CIELAB": {"L*": 76, "a*": 4, "b*": 3, "C*": 5}, "sunlight_absorbed_by_an_opaque_piece_percent": 41, "daylight_through_a_10_nm_film_percent": 31, "width_of_hyperbolic_range_eV": 0.0, "absorption_of_a_small_sphere_in_water_um2_per_um3": {"400 to 700 nm": 18, "700 to 1350 nm": 5.3}, "mean_interband_ε2_from_800_to_2500_nm": 41}, "ground_state": {"method": "r²SCAN", "program": "dft", "energy_above_hull_meV_per_atom": 2, "magnetic_order": "none"}, "notes_on_the_results": {"notes": ["The free electrons' plasma energy is 3.00 eV (3.8 along a, 2.7 along b and 2.3 along c). The plasmon is given for light polarised along a, where the crystal conducts best. That polarisation's ε₁ first rises through zero at 2.42 eV, but with an ε₂ of 11 that is too damped to count as a plasmon. The lowest zero that is sharp, or has little loss, is the plasmon at 13.46 eV.", "For light polarised along a, the ε₂ of the transitions between bands is already over 1 at 0.3 eV, the lowest energy that is looked at, so no onset is given. A clear window, in which it stays under 1 just above the plasmon, is looked for only where the plasmon lies under 5 eV.", "At 633 nm, depending on the polarisation, it reflects 56% along a, 50% along b and 58% along c, a contrast of 8 points.", "The absorption of a small sphere of it in water has no strong, clear peak between 0.5 and 5 eV, but rises to 47 μm² per μm³ by 5 eV. The sphere's plasmon needs ε₁ near −3.5 and a small ε₂.", "From 2.46 eV to 3.62 eV, ε₁ is negative for one polarisation and positive for another, and that is the widest of several such stretches. But to count as hyperbolic it has to be larger in size than ε₂ in both, and no such range is 0.05 eV wide. Within that stretch it comes nearest at 3.16 eV, where ε is 3.2 + 11i along a, 2.5 + 11i along b and −3.1 + 11i along c."]}, "run_times": {"this_property": ["r²SCAN single point with independent-particle optics (22 atoms, 300 k-points, 262 bands, k·p interpolation between the k-points): 3.0 min on 16 vCPUs (Intel Xeon)."]}}